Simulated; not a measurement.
{"formula": "Rb2KInF6", "space_group": "P2_1/c", "property": "dielectric response", "method": {"name": "r²SCAN perturbation theory, at 0 K", "program": "dft", "known_error": "In our tests against measurements, in r²SCAN, electronic permittivities of main-group and closed-shell compounds were typically 4% too high (65 crystals), and static ones under 20 were 4% off (85, mostly measured at room temperature)."}, "notes": ["The indices and the reflectance, at normal incidence, hold well below the gap and above the vibrations, and the polarisability is by Clausius and Mossotti's relation. A single permittivity is a mean over directions, and the single index and the reflectance follow from the mean electronic permittivity. The principal indices are listed lowest first, and the birefringence is their spread.", "Tensors have x along a and y in the plane of a and b, and a Born tensor is that of the atom at its site's listed position, with a row for each direction of the field. An element's sites are numbered in the structure's order.", "The listed frequencies are harmonic, at Γ and transverse, with each degenerate set given once. Stability away from Γ wasn't calculated.", "The remaining notes are on the crystal's structure and ground state.", "The gap of a halide in r²SCAN is typically 25 to 35% too narrow, by our tests."], "structure": {"cell": {"a": 6.389, "b": 6.48, "c": 11.075, "beta": 125.08}, "sites": [["Rb", "4e", 0.259, 0.0378, 0.75], ["K", "2a", 0, 0, 0], ["In", "2d", 0.5, 0, 0.5], ["F", "4e", 0.2035, 0.0247, 0.2772], ["F", "4e", 0.2754, 0.6875, 0.0354], ["F", "4e", 0.3599, 0.2404, 0.0432]], "relaxed_in": "r²SCAN", "starting_structure": "a measured one from the Crystallography Open Database"}, "values": {"static_permittivity": 6.7, "electronic_permittivity": 2.03, "ionic_permittivity": 4.68, "refractive_index": 1.42, "principal_refractive_indices": [1.423, 1.424, 1.425], "birefringence": 0.002, "reflectance_below_the_gap": 0.031, "electronic_polarisability_Å3_per_formula_unit": 11.4, "static_permittivity_tensor": [[6.24, 0, 0.05], [0, 6.47, 0], [0.05, 0, 7.4]], "electronic_permittivity_tensor": [[2.03, 0, 0], [0, 2.03, 0], [0, 0, 2.03]], "born_charges_e": [{"site": "Rb", "mean": 1.2, "tensor": [[1.21, -0.04, -0.01], [-0.04, 1.2, 0.01], [0.01, 0.02, 1.19]]}, {"site": "K", "mean": 1.21, "tensor": [[1.21, -0.03, 0.04], [0.01, 1.21, 0.02], [-0.02, 0.03, 1.22]]}, {"site": "In", "mean": 2.9, "tensor": [[2.9, -0.02, -0.03], [-0.02, 2.9, -0.05], [-0.03, -0.04, 2.91]]}, {"site": "F1", "mean": -1.09, "tensor": [[-0.96, -0.03, -0.12], [-0.03, -0.9, 0.05], [-0.11, 0.05, -1.4]]}, {"site": "F2", "mean": -1.09, "tensor": [[-1.24, 0.24, 0.05], [0.24, -1.1, -0.03], [0.05, -0.03, -0.92]]}, {"site": "F3", "mean": -1.09, "tensor": [[-1.07, -0.23, 0.08], [-0.24, -1.26, 0.09], [0.08, 0.09, -0.93]]}], "infrared_active_frequencies_cm-1": [44, 56, 62, 70, 74, 80, 81, 88, 93, 121, 128, 129, 135, 136, 144, 159, 161, 166, 166, 176, 185, 204, 211, 215, 219, 226, 262, 437, 438, 444, 445, 447, 453], "permittivity_that_each_adds": [0.05, 0.34, 0.12, 0.21, 0.01, 0.14, 0.65, 0.56, 0.4, 0.03, 0.12, 0.09, 0.01, 0.02, 0.15, 0.22, 0.0, 0.26, 0.09, 0.21, 0.09, 0.17, 0.13, 0.22, 0.03, 0.0, 0.0, 0.04, 0.1, 0.11, 0.01, 0.09, 0.0], "other_optical_frequencies_cm-1": [48, 53, 54, 66, 69, 73, 76, 88, 93, 96, 122, 128, 188, 203, 210, 213, 214, 233, 370, 373, 375, 412, 492, 493], "highest_polar_longitudinal_frequency_cm-1": 489}, "measured": ["Measured on KRb2InF6 (Fm-3m): highest zone-centre phonon 507 cm⁻¹ (Raman scattering)."], "ground_state": {"method": "r²SCAN", "program": "dft", "energy_above_hull_meV_per_atom": 0, "magnetic_order": "none"}, "notes_on_the_results": {"notes": ["Of the 4.68 that the ions add to the mean permittivity, 0.65 comes from the vibration at 81 cm⁻¹ (kinetic energy 50% Rb, 22% In and 20% F), 0.56 from that at 88 cm⁻¹ (52% Rb, 28% F and 14% In) and 0.40 from that at 93 cm⁻¹ (59% Rb, 17% In and 17% F). The lowest vibration that adds 0.1 or more is at 56 cm⁻¹ (38% In, 35% F and 24% Rb), and adds 0.34. The polar vibrations' mean frequency, weighted by what each adds and taken over inverse squares, is 97 cm⁻¹. That leaves out those under 56 cm⁻¹, which together add only 0.05.", "The lowest optical vibration's kinetic energy is 51% Rb, 23% F and 22% In, and the highest one's 100% F.", "The structure's symmetry forbids piezoelectricity."]}, "run_times": {"this_property": ["r²SCAN DFPT Γ-point phonons, permittivity and Born charges with their ground state (20 atoms, 24 k-points, further k-points of its own for the field's response): 58 s on 16 vCPUs (Intel Xeon)."]}}